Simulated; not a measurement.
{"material": "amorphous SiO₂/largely crystalline HfO₂ with an oxide layer of 75% Sc and 25% Ge", "family": "dipole layers between amorphous silica and largely crystalline hafnia", "design": {"dopant": "Ge", "codopant": "Sc", "share": 75}, "added_cations_1e14_per_cm2": {"Ge": 1.81, "Sc": 5.44}, "method": "Learned potentials made this structure. NEP89 quenched the two films, and PET-MAD relaxed them, and then, with every mass set to 25 u, melted the middle of the stack at 5000 K, held it at 3200 K for 4.5 ps, cooled it to 1400 K in 9 ps and then to 100 K, and relaxed it. r²SCAN at 500 eV (PAW, Γ point, dipole correction) then relaxed it for up to 12 steps, towards 0.12 eV/Å. Atoms tagged 0 stayed where the potentials put them, and those tagged 2 moved as one body. The undoped stacks' and crystalline oxides' values were calculated beforehand in the DFT code, with the same PAW files. A threshold shift is the vacuum step of a blank, which is the same stack with a layer of HfO₂, less this stack's.", "check_against_measurements": "This method missed its check: for six elements, differences between mean shifts were 0.32 V off, where 0.25 was allowed and predicting no change gives 0.44. That supports a large change's direction, and not its size. The other quantities are unchecked. No measured shift was compared for Ge. Measured with Sc alone, in other stacks: −0.05 V for a whole film of its oxide, with fixed charge taken out (Adachi et al., ECS Transactions 11(4), 157, 2007).", "limits": "There is no silicon channel, gate metal or fixed charge, and the layer was put at the interface by hand. The potentials have no explicit long-range electrostatics. PET-MAD's energies favour large dipoles more than r²SCAN's do, so it probably exaggerates differences between layers. The slab's free faces can set its gap. The melt's height is fixed by an assumed volume for each oxide, which the added thickness mostly repeats.", "note": "This is one small glass. Its step scatters from glass to glass by 0.6 to 1.2 V, depending on the layer, so only the mean of many is a prediction. A state's shares are as the DFT code divides it among the atoms, and another division would give other shares.", "zero_of_the_shifts": "The blank only adds HfO₂ to HfO₂, which should shift nothing, yet its vacuum step lies 0.26 ± 0.05 V from that of the stack with no layer, for an unknown cause. So the zero of these shifts is unsure by about that much, and those from the blank were mostly more negative than the measured ones. This layer's mean shift is negative from the blank and positive from the stack with no layer, so the calculation doesn't show which way it moves a threshold.", "threshold_shift_of_all_cells_V": {"mean": -0.05, "standard_error": 0.074, "cells": 128, "mean_from_the_stack_with_no_layer": 0.215}, "r2SCAN": {"vacuum_step_hafnia_less_silica_eV": -2.1, "slab_gap_eV": 4.119, "highest_filled_state_shares": {"Si": 0.02, "O": 0.95, "Hf": 0.01, "Sc": 0.02, "Ge": 0.0}, "lowest_empty_state_shares": {"Si": 0.01, "O": 0.47, "Hf": 0.23, "Sc": 0.16, "Ge": 0.13}, "threshold_shift_V": 0.168, "largest_force_left_eV_per_angstrom": 0.096, "dopants": {"Ge": {"effective_coordination_number": 3.95, "oxygen_bond_angstrom": 1.769, "share_of_its_oxygens_on_Si": 0.25, "share_of_its_oxygens_on_Hf": 0.38}, "Sc": {"effective_coordination_number": 4.48, "oxygen_bond_angstrom": 2.045, "share_of_its_oxygens_on_Si": 0.14, "share_of_its_oxygens_on_Hf": 0.68}}, "Si_O_Si_bridges": 42, "oxygens_on_one_Si": 12, "O_O_bonds": 0}, "structure_from_the_learned_potentials": {"cell_angstrom": [10.5, 10.5, 29.0], "elements": "Si O O O O Si Si O O O Si O Si O O Si Si O Si Si O O O O O O O Si O O Si O O O O O O O Si O Si Si O O Si O Si O O O O Si O O O O Si O O O Si O O Si O O Si O O Si Si Si O Hf Hf O O O O O O O O Hf O Hf O O O O O Hf O Hf O Hf O O O O O Hf Hf O O Hf Hf O O O O O Hf Hf O O O O Hf Hf O O O O Hf Hf O O O O Hf Hf O O Hf Hf O Hf Hf O O O Hf O O Sc O Ge O O O O Sc O Ge Sc O Sc O O Sc O O Sc O", "tags": "000001011011011100101010101100101100001101100101011011011110000110100100221222121111112221212121122121112212111222111122122112111222222112212211111111111111111111111", "positions_angstrom": [[2.89, 8.423, 5.943], [7.888, 6.806, 6.291], [8.286, 2.009, 7.269], [9.665, 8.575, 5.795], [4.387, 8.602, 5.367], [10.164, 10.26, 16.408], [6.776, 9.222, 8.824], [4.296, 3.813, 9.667], [10.233, 9.194, 17.697], [8.072, 8.752, 7.96], [1.765, 1.237, 11.909], [9.943, 3.677, 9.944], [1.938, 3.24, 7.01], [7.189, 0.176, 9.341], [9.693, 6.844, 13.211], [9.423, 5.206, 9.954], [1.843, 8.073, 8.484], [3.144, 2.26, 6.53], [9.313, 6.815, 11.679], [1.388, 6.0, 6.484], [5.876, 2.0, 10.724], [4.971, 0.527, 5.777], [2.642, 2.233, 10.924], [1.742, 9.541, 5.585], [8.314, 5.576, 11.139], [8.966, 5.626, 8.479], [10.457, 6.353, 10.575], [8.788, 1.793, 18.105], [0.643, 9.047, 7.943], [0.4, 2.81, 6.705], [9.89, 2.064, 10.187], [2.182, 4.626, 6.247], [8.636, 8.269, 11.345], [8.936, 0.803, 16.787], [7.006, 9.18, 5.532], [5.868, 2.868, 6.222], [1.496, 6.551, 8.016], [10.315, 5.756, 6.187], [2.698, 8.72, 11.496], [6.368, 8.311, 10.092], [8.16, 8.385, 6.366], [7.089, 0.931, 10.736], [8.427, 1.783, 10.818], [10.125, 0.452, 6.315], [8.85, 5.644, 6.856], [1.9, 10.127, 11.702], [0.329, 9.528, 6.405], [2.329, 8.279, 9.978], [4.987, 1.571, 8.281], [0.276, 1.597, 11.42], [2.22, 7.377, 12.34], [9.874, 1.693, 7.287], [1.913, 1.536, 13.486], [6.502, 7.885, 12.842], [2.157, 7.042, 5.507], [6.876, 10.249, 11.869], [7.075, 8.625, 11.524], [2.529, 4.909, 11.14], [5.36, 0.734, 19.129], [5.635, 9.435, 7.697], [4.702, 1.822, 6.688], [6.578, 3.609, 8.583], [3.113, 8.473, 7.56], [2.784, 5.841, 12.499], [9.522, 9.319, 15.237], [1.97, 3.516, 8.594], [2.75, 3.644, 10.093], [10.328, 1.296, 8.771], [8.047, 4.34, 6.391], [5.428, 2.742, 9.338], [7.188, 3.207, 7.113], [5.518, 9.542, 6.084], [3.455, 2.114, 21.805], [10.454, 0.644, 23.198], [1.58, 4.936, 15.694], [6.95, 2.114, 21.81], [5.199, 4.602, 23.575], [5.205, 7.043, 23.626], [3.38, 0.942, 17.634], [5.206, 9.851, 23.571], [4.867, 2.139, 15.96], [7.141, 8.984, 17.733], [10.244, 6.739, 18.955], [3.419, 10.005, 19.182], [3.122, 8.645, 17.663], [10.498, 4.697, 19.366], [10.451, 4.642, 21.618], [10.449, 7.365, 21.813], [10.46, 9.893, 21.614], [8.625, 8.68, 19.946], [1.707, 9.848, 23.569], [2.938, 1.204, 15.122], [3.452, 4.643, 21.619], [3.252, 4.678, 19.581], [10.452, 2.117, 21.812], [5.128, 2.356, 17.906], [1.721, 8.721, 19.907], [3.452, 7.363, 21.815], [8.7, 4.602, 23.573], [6.784, 6.493, 18.992], [6.957, 7.361, 21.807], [1.729, 2.261, 17.925], [8.474, 7.288, 18.277], [7.744, 2.987, 15.258], [1.706, 1.79, 23.621], [3.455, 0.644, 23.196], [6.807, 9.879, 19.522], [8.698, 7.046, 23.633], [4.485, 1.045, 13.746], [3.454, 3.396, 18.054], [6.742, 5.438, 14.519], [3.458, 9.888, 21.614], [6.953, 5.895, 23.202], [8.701, 3.232, 22.1], [5.253, 3.629, 19.84], [1.07, 0.545, 16.267], [5.126, 8.852, 19.921], [8.768, 3.715, 20.07], [6.951, 0.646, 23.201], [8.702, 8.482, 22.098], [4.404, 5.985, 12.898], [1.7, 4.598, 23.574], [8.706, 9.854, 23.566], [3.848, 6.293, 18.651], [8.028, 4.746, 15.945], [1.702, 8.479, 22.097], [5.616, 7.885, 15.199], [3.269, 9.487, 14.971], [8.668, 5.084, 17.953], [5.2, 1.795, 23.628], [5.202, 3.234, 22.1], [5.205, 8.48, 22.099], [1.696, 7.04, 23.627], [6.953, 9.891, 21.617], [10.448, 5.894, 23.203], [7.082, 4.49, 19.29], [10.159, 2.7, 18.087], [1.703, 3.232, 22.098], [3.45, 5.893, 23.205], [1.612, 3.306, 19.871], [8.7, 1.794, 23.627], [6.954, 4.639, 21.619], [10.461, 9.917, 19.567], [1.503, 0.651, 19.247], [4.202, 9.013, 11.957], [4.996, 9.655, 13.648], [1.38, 4.931, 17.755], [2.929, 8.072, 15.965], [2.051, 5.184, 13.776], [2.039, 2.96, 15.912], [6.092, 4.61, 17.297], [8.777, 0.708, 19.353], [7.415, 9.009, 15.752], [6.643, 10.442, 14.732], [5.696, 6.632, 13.883], [10.005, 7.262, 15.036], [3.614, 6.416, 15.935], [5.231, 6.409, 17.312], [1.295, 7.338, 16.012], [10.082, 5.155, 15.481], [6.244, 1.853, 14.612], [8.294, 7.099, 16.21], [1.702, 5.858, 20.102], [1.745, 7.096, 18.584], [7.322, 2.518, 18.141]]}, "structure_after_r2SCAN": {"cell_angstrom": [10.5, 10.5, 29.0], "elements": "Si O O O O Si Si O O O Si O Si O O Si Si O Si Si O O O O O O O Si O O Si O O O O O O O Si O Si Si O O Si O Si O O O O Si O O O O Si O O O Si O O Si O O Si O O Si Si Si O Hf Hf O O O O O O O O Hf O Hf O O O O O Hf O Hf O Hf O O O O O Hf Hf O O Hf Hf O O O O O Hf Hf O O O O Hf Hf O O O O Hf Hf O O O O Hf Hf O O Hf Hf O Hf Hf O O O Hf O O Sc O Ge O O O O Sc O Ge Sc O Sc O O Sc O O Sc O", "tags": "000001011011011100101010101100101100001101100101011011011110000110100100221222121111112221212121122121112212111222111122122112111222222112212211111111111111111111111", "positions_angstrom": [[2.89, 8.423, 5.943], [7.888, 6.806, 6.291], [8.286, 2.009, 7.269], [9.665, 8.575, 5.795], [4.387, 8.602, 5.367], [9.992, 10.172, 16.203], [6.776, 9.222, 8.824], [4.298, 3.804, 9.678], [10.034, 9.091, 17.483], [8.072, 8.752, 7.96], [1.748, 1.216, 11.864], [9.985, 3.685, 9.958], [1.938, 3.24, 7.01], [7.19, 0.179, 9.333], [9.751, 6.82, 13.12], [9.444, 5.205, 9.938], [1.843, 8.073, 8.484], [3.144, 2.26, 6.53], [9.335, 6.84, 11.605], [1.388, 6.0, 6.484], [5.867, 1.988, 10.722], [4.971, 0.527, 5.777], [2.62, 2.228, 10.901], [1.742, 9.541, 5.585], [8.328, 5.602, 11.1], [8.966, 5.626, 8.479], [10.478, 6.37, 10.515], [8.602, 1.685, 17.883], [0.643, 9.047, 7.943], [0.4, 2.81, 6.705], [9.885, 2.069, 10.169], [2.182, 4.626, 6.247], [8.671, 8.306, 11.316], [8.746, 0.692, 16.571], [7.006, 9.18, 5.532], [5.868, 2.868, 6.222], [1.496, 6.551, 8.016], [10.315, 5.756, 6.187], [2.695, 8.681, 11.476], [6.39, 8.309, 10.091], [8.16, 8.385, 6.366], [7.101, 0.944, 10.719], [8.407, 1.842, 10.784], [10.125, 0.452, 6.315], [8.85, 5.644, 6.856], [1.965, 10.114, 11.705], [0.329, 9.528, 6.405], [2.3, 8.25, 9.978], [4.987, 1.571, 8.281], [0.249, 1.505, 11.369], [2.191, 7.362, 12.339], [9.874, 1.693, 7.287], [1.812, 1.557, 13.427], [6.544, 7.876, 12.816], [2.157, 7.042, 5.507], [6.911, 10.264, 11.855], [7.108, 8.646, 11.507], [2.477, 4.915, 11.058], [5.176, 0.612, 18.905], [5.635, 9.435, 7.697], [4.702, 1.822, 6.688], [6.578, 3.609, 8.583], [3.113, 8.473, 7.56], [2.735, 5.816, 12.416], [9.376, 9.229, 15.026], [1.97, 3.516, 8.594], [2.743, 3.632, 10.068], [10.328, 1.296, 8.771], [8.047, 4.34, 6.391], [5.429, 2.74, 9.336], [7.188, 3.207, 7.113], [5.518, 9.542, 6.084], [3.259, 1.999, 21.584], [10.258, 0.529, 22.978], [1.436, 4.8, 15.526], [6.755, 1.999, 21.589], [5.004, 4.486, 23.354], [5.01, 6.928, 23.405], [3.216, 0.82, 17.383], [5.011, 9.736, 23.351], [4.707, 2.11, 15.744], [6.964, 8.862, 17.542], [10.081, 6.646, 18.741], [3.252, 9.896, 18.973], [3.005, 8.533, 17.487], [10.311, 4.599, 19.16], [10.256, 4.527, 21.397], [10.253, 7.25, 21.592], [10.264, 9.778, 21.393], [8.447, 8.573, 19.737], [1.511, 9.733, 23.348], [2.846, 1.111, 15.016], [3.256, 4.528, 21.399], [3.06, 4.564, 19.362], [10.257, 2.002, 21.591], [4.947, 2.252, 17.697], [1.538, 8.611, 19.693], [3.257, 7.248, 21.595], [8.505, 4.486, 23.353], [6.614, 6.386, 18.808], [6.761, 7.246, 21.586], [1.53, 2.138, 17.733], [8.302, 7.18, 18.087], [7.585, 2.884, 15.072], [1.511, 1.675, 23.401], [3.26, 0.529, 22.976], [6.619, 9.771, 19.308], [8.503, 6.931, 23.412], [4.34, 0.921, 13.588], [3.263, 3.247, 17.876], [6.691, 5.364, 14.307], [3.263, 9.773, 21.394], [6.757, 5.78, 22.981], [8.505, 3.116, 21.88], [5.071, 3.512, 19.624], [0.894, 0.454, 16.102], [4.943, 8.739, 19.708], [8.579, 3.592, 19.856], [6.756, 0.531, 22.98], [8.506, 8.366, 21.877], [4.367, 5.927, 12.758], [1.504, 4.483, 23.353], [8.511, 9.739, 23.345], [3.686, 6.172, 18.461], [7.902, 4.632, 15.748], [1.506, 8.364, 21.877], [5.492, 7.784, 15.077], [3.13, 9.378, 14.826], [8.504, 4.987, 17.77], [5.005, 1.68, 23.407], [5.006, 3.119, 21.879], [5.01, 8.364, 21.878], [1.501, 6.925, 23.407], [6.758, 9.776, 21.396], [10.252, 5.779, 22.983], [6.897, 4.381, 19.08], [9.969, 2.596, 17.857], [1.508, 3.117, 21.877], [3.254, 5.778, 22.984], [1.407, 3.192, 19.666], [8.505, 1.679, 23.406], [6.758, 4.524, 21.398], [10.286, 9.802, 19.352], [1.335, 0.532, 19.044], [4.228, 8.887, 11.863], [4.877, 9.547, 13.591], [1.237, 4.829, 17.581], [2.802, 7.955, 15.799], [1.993, 5.111, 13.657], [1.879, 2.858, 15.765], [5.931, 4.532, 17.094], [8.607, 0.604, 19.132], [7.301, 8.925, 15.576], [6.466, 10.39, 14.668], [5.651, 6.584, 13.728], [9.892, 7.178, 14.955], [3.488, 6.316, 15.759], [5.089, 6.337, 17.14], [1.167, 7.244, 15.933], [9.946, 5.049, 15.322], [6.084, 1.786, 14.38], [8.146, 7.002, 16.037], [1.515, 5.748, 19.908], [1.586, 6.981, 18.379], [7.141, 2.414, 17.92]]}, "run_times": ["melt and quench of 2 cells with the learned potential PET-MAD, 64 runs (165 atoms): 1,991 to 5,880 s each on 4 vCPUs (AMD EPYC, Intel Xeon).", "r²SCAN relaxation, 128 runs (165 atoms): 129 to 1,307 s each on 16 vCPUs (AMD EPYC, Intel Xeon).", "HSE06 single point, 4 runs (165 atoms): 437 to 1,139 s each on 16 vCPUs (AMD EPYC, Intel Xeon)."]}